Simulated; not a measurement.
{"material": "amorphous In₇₄Zn₂₆ oxide", "nominal_atomic_percent": {"In": 31.22, "O": 57.81, "Zn": 10.97}, "how_its_cells_were_made": "The learned potential PET-MAD-S 1.6 cooled 6 melts of about 100 atoms (starting temperature 3100 to 3700 K) at 69 to 250 K/ps, with its pressure corrected to DFT's, to 45% of their starting temperature, and then to 300 K in a few ps. VASP, in r²SCAN+rVV10 without spin, then relaxed each glass's atoms and volume at 0 K. Springs kept the hot anions from pairing. So fast a quench leaves more disorder than a real glass has, and the composition may really crystallise or unmix.", "cell": "Number 2 of 6. One cell's values scatter about the glass's.", "atoms_in_the_cell": {"In": 32, "O": 59, "Zn": 11}, "structure": {"method": "A learned potential's quench, last relaxed in r²SCAN+rVV10 by our DFT code.", "cubic_cell_side_angstrom": 10.933, "positions_angstrom": {"In": [[6.05, 7.73, 4.15], [2.15, 4.7, 5.07], [7.66, 5.14, 3.67], [4.86, 4.95, 6.26], [8.26, 8.8, 10.08], [0.62, 9.85, 4.78], [7.15, 3.08, 1.11], [6.02, 7.92, 8.07], [2.76, 7.09, 8.54], [4.45, 7.47, 0.83], [5.18, 1.64, 7.58], [10.25, 2.67, 4.6], [8.24, 10.16, 5.26], [1.51, 7.25, 2.41], [2.8, 1.57, 4.85], [1.06, 9.52, 0.05], [4.2, 4.43, 2.61], [7.82, 0.93, 9.83], [2.23, 4.97, 0.12], [10.69, 0.76, 7.18], [6.63, 10.73, 2.0], [10.6, 5.08, 8.18], [0.15, 1.77, 9.93], [3.54, 10.32, 2.37], [4.14, 1.85, 10.67], [2.92, 10.25, 7.95], [10.17, 3.94, 1.05], [9.64, 0.63, 1.88], [7.91, 2.97, 6.79], [10.39, 6.85, 10.86], [6.49, 2.04, 4.25], [8.27, 6.75, 6.44]], "O": [[2.3, 8.93, 9.47], [5.83, 7.95, 10.22], [2.93, 0.88, 1.04], [7.0, 10.05, 9.0], [2.6, 3.11, 3.39], [2.76, 6.14, 6.66], [2.11, 10.82, 3.73], [7.05, 8.47, 6.11], [9.03, 2.29, 0.24], [10.4, 6.79, 6.89], [8.4, 4.7, 1.81], [5.85, 3.06, 6.07], [5.65, 5.7, 8.0], [6.09, 3.65, 2.91], [9.82, 10.16, 3.57], [9.55, 5.08, 10.09], [8.94, 6.88, 4.14], [1.1, 3.17, 0.21], [4.13, 8.45, 7.48], [6.61, 4.68, 10.64], [0.33, 3.14, 8.14], [1.61, 9.18, 6.62], [3.07, 3.23, 6.23], [4.41, 0.3, 9.16], [6.6, 0.43, 5.69], [10.7, 2.4, 2.59], [0.33, 0.39, 0.61], [6.96, 2.26, 8.49], [3.97, 5.44, 4.43], [1.55, 0.88, 8.44], [6.57, 5.96, 5.25], [9.11, 1.46, 6.01], [0.77, 1.32, 5.43], [10.38, 8.61, 9.6], [1.2, 7.69, 4.38], [3.73, 6.16, 10.13], [8.58, 4.8, 7.42], [5.12, 9.61, 1.19], [10.0, 9.76, 6.36], [10.88, 8.34, 1.49], [3.99, 3.03, 8.85], [3.85, 0.49, 6.37], [3.96, 3.75, 0.62], [8.5, 7.5, 0.79], [5.9, 6.58, 2.3], [1.1, 6.04, 9.45], [9.67, 0.63, 8.95], [0.14, 4.59, 5.0], [4.98, 0.64, 3.46], [3.11, 6.06, 1.83], [7.79, 1.4, 2.7], [4.25, 8.75, 4.41], [7.97, 7.23, 8.56], [7.32, 9.25, 3.4], [8.28, 3.47, 4.69], [2.66, 8.67, 1.35], [8.28, 10.42, 0.62], [6.15, 1.4, 0.33], [0.5, 5.62, 1.37]], "Zn": [[1.66, 2.06, 1.9], [7.71, 5.31, 9.16], [2.96, 7.9, 5.68], [9.07, 8.39, 2.59], [10.88, 8.54, 7.68], [2.23, 2.75, 7.91], [7.18, 6.16, 0.85], [5.03, 10.36, 5.16], [5.36, 9.89, 10.15], [4.93, 4.68, 9.6], [10.68, 6.5, 4.93]]}}, "density": {"method": "The volume that VASP's r²SCAN+rVV10 gave after the learned potential's quench.", "known_error": "It was 4% from the measured density (root mean square) in 45 oxide glasses and dense films.", "g_per_cm3": 6.78}, "thermal_conductivity": {"method": "Calculated by the harmonic theory of Allen and Feldman, in r²SCAN+rVV10 without spin, by our plane-wave PAW DFT code. That relaxed the cell's atoms again at its volume, to 0.003 eV/Å, and found its force constants by perturbation theory, at 500 eV and Γ. They were interpolated to 4×4×4 wavevectors, with the long-ranged forces of the Born charges. A mode's diffusivity sums its couplings to the others by the heat flux, and we gave that sum's delta function a Gaussian's standard deviation of 0.97 meV, which is four spacings of the lower half of the modes. The modes have Bose–Einstein statistics, and the structure is frozen at every temperature. Anharmonicity, the long free paths of sound waves, any electrons' heat and a film's interfaces are left out.", "known_error": "It usually reads low, and it failed its check on films. For about 55 bulk oxide glasses at room temperature, it gave a median 0.8 of the measured value, and 0.65 to 1.1 for eight in ten. About a quarter of those were measured as diffusivities, which we multiplied by our own heat capacities. For 19 oxide and nitride films the median was 0.8 too, but that range was 0.5 to 1.6, and it predicted the changes between one laboratory's films no better than assuming none. In–Zn and In–Ga–Zn oxides read 0.45 to 0.75, and no oxide of Hf or Zr could be checked. Other temperatures are nearly unchecked, and the cold values can be much lower still, as Si₃N₄'s was at 100 K.", "at_300_k_w_per_m_k": 0.822, "along_x_y_and_z_at_300_k_w_per_m_k": [0.879, 0.774, 0.813], "by_temperature_w_per_m_k": {"100 K": 0.463, "150 K": 0.61, "200 K": 0.709, "250 K": 0.776, "300 K": 0.822, "400 K": 0.875, "500 K": 0.904, "600 K": 0.921}}, "dielectric_response": {"method": "Perturbation theory in r²SCAN+rVV10 by our DFT code, on a shifted 2×2×2 mesh, with the ions' part from the harmonic modes at Γ. One soft mode can dominate that part in a cell.", "known_error": "These weren't themselves checked against measurements. In 356 oxide cells both constants were a median 2% above those of a method in VASP, whose static constant erred by about 25% against measured oxides. That one was 1.6 to 1.8 times too high for five of nine films with much La or Zr, and only 0.4 to 0.6 of the four highest measured constants, those of Nb₂O₅, SrTa₂O₆, LaLuO₃ and a bismuth borate.", "electronic_dielectric_constant": 4.55, "static_dielectric_constant": 16.8, "mean_born_charges_e": {"In": 3.24, "O": -2.17, "Zn": 2.18}}, "notes_on_the_results": {"remarks": ["2 of the 6 melts showed Bragg peaks at first, and ended amorphous only when cooled again, faster."]}, "run_times": ["r²SCAN+rVV10 relaxation, perturbation theory with a field and Allen–Feldman sums in our DFT code (102 atoms): 682 s on 16 vCPUs (AMD EPYC)."]}